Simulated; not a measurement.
{"formula": "GaSb", "space_group": "F-43m", "property": "a dopant's or impurity's charge states, levels and formation energy", "of": {"defect": "Pb on Ga's site"}, "series": ["Guests on Ga's site in GaSb (F-43m)", "Pb on Ga's site in different crystals"], "results": {"r²SCAN+rVV10": {"method": {"name": "r²SCAN+rVV10 supercell at one k-point, searched from several starting structures in PBEsol, corrected for its size, and set against HSE06's band edges, with the energies of the states that are stable or nearly so from a larger supercell of 128 atoms at four k-points", "program": "VASP 6.6.1 for the supercells and the alignment of the band edges, and our DFT code for the host's permittivities, gap in HSE06 and competing phases, with our own scripts for the search, the relaxations and the size correction", "known_error": "As it's run here, 16 levels of single donors were 0.12 eV from measured ones on average, or 39% of their mean depth. It gave no value for 4 more, which may be the harder ones. The tests of the method as it's run here weren't blind: the calculation, and our rules for which values count, were refined after results on those cases had been seen, though nothing was fitted to them. With earlier builds and no larger supercell, a blind test missed our pass mark on 20 donors, whose depths were 0.15 eV from measured ones on average (75% of the mean depth). Formation energies were checked only for 8 interstitial 3d metals in Si, and were 0.43 eV (16%) from measured ones on average, and mostly too low.", "formation_energies": "They are VASP's, all raised by 0.01 eV, which is our DFT code's difference from it on single points at a charge of +1, each with its own elements. That is because VASP's PAW files here are lighter."}, "values": {"host_band_gap_in_HSE06_eV": 0.88, "stable_charges": [1, 0], "transition_levels": [{"charges": "+1/0", "above_valence_band_eV": 0.81, "below_conduction_band_eV": 0.07}], "formation_energy_with_fermi_level_at_valence_band_top_eV": {"+1": 0.47, "0": 1.28, "-1": 2.24}, "formation_energy_with_fermi_level_in_mid_gap_eV": 0.91, "growth_for_these_energies": {"favours_the_defect": "most", "chemical_potentials_from_elements_at_0_K_eV": {"Pb": -0.07, "Ga": -0.42}, "in_equilibrium_with": ["elemental Sb", "solid Pb₃Sb₂ from Alexandria"]}, "unpaired_electrons": {"+1": 0, "0": 1}}, "bader_charges": {"method": "Bader's partition of r²SCAN+rVV10's density in our DFT code, on VASP's structures and spins, in units of e. They are usually much smaller than formal charges.", "by_the_cell's_charge": {"+1": {"guest": 0.23, "atom_that_it_replaces": 0.37, "nearest_neighbours": [{"element": "Sb", "count": 4, "mean_charge": -0.3, "in_the_perfect_crystal": -0.37}]}, "0": {"guest": 0.28, "atom_that_it_replaces": 0.37, "nearest_neighbours": [{"element": "Sb", "count": 4, "mean_charge": -0.36, "in_the_perfect_crystal": -0.37}]}}}, "second_code": {"method": "Our DFT code repeated the stable states in r²SCAN+rVV10 as single points on VASP's structures and spins, with its own PAW files and its own energies of the elements. It then searched each for a lower electronic state, with the spin free and the atoms held. The structures, the band edges, any change in a larger supercell and any hydrogen-like estimate are taken from the first calculation, so those aren't checked.", "levels_above_valence_band": {"(+1/0)": {"VASP_eV": 0.81, "dft_eV": 0.82, "difference_as_percent_of_the_gap": 1.5}}, "formation_energy_from_the_elements_in_mid_gap": {"VASP_eV": 1.25, "dft_eV": 1.25, "difference_as_percent": 0.3}, "search_by_charge": {"+1": "It found no state more than 0.05 eV lower.", "0": "It found no state more than 0.05 eV lower."}}, "g0w0": {"method": "Our DFT code ran G₀W₀ from r²SCAN, without spin–orbit coupling, on the host's own cell, with a k-mesh of 4×4×4, and on the defect's closed shells, with the supercell's 54 sites and one k-point. A closed shell's quasiparticle gives the level with the atoms held, and our own code corrects that for the cell's size, taking its charge as a point. VASP's energy of the relaxation that follows is added where an electron leaves, and subtracted where one arrives. A level that takes several electrons at once is the mean of its steps. These levels weren't converged in the cell's size or checked against measurements, and a d or f level can depend strongly on the functional from which G₀W₀ starts.", "host's_gap_eV": 0.86, "levels": {"(+1/0)": {"r²SCAN+rVV10's_level_as_percent_of_HSE06's_gap": 92, "G₀W₀'s_level_above_its_valence_band_eV": 0.88, "as_percent_of_its_gap": 102, "steps": [{"from_charge": 1, "to_charge": 0, "G₀W₀'s_level_with_the_atoms_held_eV": 1.03, "r²SCAN+rVV10's_relaxation_energy_eV": 0.09, "change_in_a_larger_supercell_eV": -0.07}]}}}}, "HSE06": {"method": {"name": "HSE06 supercell at one k-point, with the atoms relaxed from where r²SCAN+rVV10 left them after a search in PBEsol, and corrected for its size, with r²SCAN+rVV10's changes of energy in a larger supercell of 128 atoms at four k-points", "program": "Our DFT code, after the semilocal runs in VASP 6.6.1, with our own scripts for the search, the relaxations and the size correction", "known_error": "As it's run here, 19 levels of single donors were 0.10 eV from measured ones on average, or 32% of their mean depth. It gave no value for 1 more, which may be the harder ones. The tests of the method as it's run here weren't blind: the calculation, and our rules for which values count, were refined after results on those cases had been seen, though nothing was fitted to them. With an earlier build of VASP, no larger supercell and the atoms held, a blind test missed our pass mark on 20 donors, whose depths were 0.13 eV from measured ones on average (59% of the mean depth)."}, "values": {"host_band_gap_eV": 0.88, "stable_charges": [1, 0], "transition_levels": [{"charges": "+1/0", "rests_on": "a hydrogen-like model with r²SCAN's band mass", "above_valence_band_eV": 0.88, "below_conduction_band_eV": 0.0, "kind": "shallow donor"}]}}, "DD-RSH-CAM": {"method": {"name": "DD-RSH-CAM supercell at one k-point, with the atoms relaxed from where r²SCAN+rVV10 left them after a search in PBEsol, and corrected for its size, with r²SCAN+rVV10's changes of energy in a larger supercell of 128 atoms at four k-points", "program": "Our DFT code, after the semilocal runs in VASP 6.6.1, with our own scripts for the search, the relaxations and the size correction", "known_error": "As it's run here, 20 levels of single donors were 0.15 eV from measured ones on average, or 50% of their mean depth, and mostly too deep. The tests of the method as it's run here weren't blind: the calculation, and our rules for which values count, were refined after results on those cases had been seen, though nothing was fitted to them. With an earlier build of VASP, no larger supercell and the atoms held, a blind test missed our pass mark on 17 donors, whose depths were 0.19 eV from measured ones on average (79% of the mean depth)."}, "values": {"host_band_gap_eV": 1.01, "stable_charges": [1, 0, -1], "transition_levels": [{"charges": "+1/0", "above_valence_band_eV": 0.85, "below_conduction_band_eV": 0.16}, {"charges": "0/-1", "above_valence_band_eV": 0.88, "below_conduction_band_eV": 0.13}], "capture_of_a_carrier": {"check_of_the_relaxation_energy": {"method": "r²SCAN+rVV10 in VASP, on its own structures, corrected for each cell's size", "in_the_first_supercell_at_one_k_point_eV": 0.34, "in_128_atoms_with_four_k_points_eV": 0.07, "note": "If the defect's level is nearly degenerate, those four can hide a real Jahn–Teller distortion, and that cell's value may itself be too low."}, "doubt": "In r²SCAN+rVV10 a larger supercell with four k-points makes the relaxation energy 79% lower. If the defect's level is nearly degenerate, those four can hide a real Jahn–Teller distortion, and that cell's value may itself be too low. Neither cell's value is known to be right. This capture's own is the first cell's, so it and the distance, Huang–Rhys factor, barrier and emission that go with it can't be trusted. The zero-phonon line doesn't depend on it.", "charge_before": 0, "captures": "hole", "zero_phonon_line_eV": 0.85, "relaxation_energy_eV": 0.34, "mean_phonon_energy_meV": 12, "huang_rhys_factor": null, "classical_barrier_to_nonradiative_capture_eV": null, "emission_peak_if_radiative_eV": null, "emission_width_at_300_K_eV": null}}}}, "agreement": "The functionals r²SCAN+rVV10, HSE06 and DD-RSH-CAM agree that this defect can turn positive (a donor level), but not on whether it can also turn negative (an acceptor level): in r²SCAN+rVV10 and HSE06 it is stable at a charge of +1 and 0; in DD-RSH-CAM at +1, 0 and −1. A level counts here however deep it is, and needn't dope the crystal. The one level that can be compared is (+1/0): r²SCAN+rVV10, HSE06 and DD-RSH-CAM put it 92%, 100% and 84% of the way up their gaps, and differ by 16% of the gap. In HSE06 it is taken as shallow, with a hydrogen-like model's depth. These results aren't independent: the hybrids start from r²SCAN+rVV10's structures and spins, or from each other's, and try no other charge, and r²SCAN+rVV10 takes HSE06's band edges.", "formation_energy_from_the_elements_in_mid_gap": {"about": "The guest comes from its element at 0 K, and any atom that it replaces returns to its own, so no compound limits their chemical potentials. The Fermi level is in the middle of HSE06's gap, and each method has its own lowest charge there. The elements have r²SCAN's structures and magnetic orders in each method, but for weak moments and moves worth under 0.05 eV, and any change that r²SCAN found in a larger supercell is added in each. Unless it's noted otherwise, the r²SCAN and rev-vdW-DF2 values are VASP's, shifted by our DFT code's difference from it on single points in r²SCAN. The HSE06 value comes from the same code and supercells as its levels, with no dispersion forces. The rev-vdW-DF2 value comes from single points in VASP on r²SCAN's structures and spins, at each charge within 0.5 eV of the lowest in r²SCAN. HSE06's and rev-vdW-DF2's formation energies haven't been checked against measurements.", "r²SCAN+rVV10": {"program": "VASP, shifted towards our DFT code", "charge": 1, "energy_eV": 1.25}, "HSE06": {"program": "our DFT code", "charge": 1, "energy_eV": 1.39, "by_charge_with_fermi_level_at_valence_band_top_eV": {"+1": 0.95}}, "rev-vdW-DF2": {"program": "VASP, shifted towards our DFT code", "charge": 1, "energy_eV": 1.39}, "agreement": {"on_the_sign": "they agree", "spread_eV": 0.14, "spread_as_percent_of_the_mean_size": 10}}, "explaining_quantities": {"about": "These are for the first supercell, and the charges that came out stable, except those whose energy is only an estimate. Each functional relaxes from the last one's structure, and stops once it's predicted to gain under 8 meV more (16 in r²SCAN, after its first step), so distances may be a few hundredths of an Å off its own minimum, or still the last one's. One k-point can split bonds that should be equal, by as much as 6% for a soft centre in a narrow gap, and so a splitting of that size doesn't show a real distortion. A guest's move off its site may be false too. Orbitals are Kohn–Sham ones at the supercell's one k-point, which misses the band edges, and count from that functional's own valence-band top with no correction for the cell's charge, so they aren't transition levels. The nearest atoms needn't all be bonded.", "host_band_edges_on_r²SCAN+rVV10's_structure_with_the_mean_potentials_aligned": {"r²SCAN+rVV10": {"valence_band_top_eV": 0.0, "conduction_band_bottom_eV": 0.5}, "HSE06": {"valence_band_top_eV": -0.2, "conduction_band_bottom_eV": 0.67}}, "host_static_permittivity_in_r²SCAN_principal_values": [16.3, 16.3, 16.3], "r²SCAN+rVV10": {"moments_and_shares": "within VASP's atomic spheres", "nearest_atoms_of_the_replaced_atom_Å": {"Sb": [2.64, 2.64, 2.64, 2.64]}, "by_charge": {"+1": {"no_atom_moved_in_this_functional": true, "nearest_atoms_Å": {"Sb": [2.85, 2.86, 2.86, 2.86]}, "guest_off_its_site_Å": 0.15, "largest_move_of_a_host_atom_Å": 0.32, "the_cell's_moment_μB": 0, "highest_filled_orbital": {"eV": -0.18, "percent_on_the_guest": 1}, "lowest_empty_orbital": {"eV": 0.81, "percent_on_the_guest": 18}}, "0": {"nearest_atoms_Å": {"Sb": [2.9, 2.91, 2.92, 2.98]}, "guest_off_its_site_Å": 0.47, "largest_move_of_a_host_atom_Å": 0.81, "the_cell's_moment_μB": 1, "moment_on_the_guest_μB": 0.05, "highest_filled_orbital": {"eV": 0.47, "percent_on_the_guest": 15}, "lowest_empty_orbital": {"eV": 0.81, "percent_on_the_guest": 13}}}}, "HSE06": {"moments_and_shares": "Hirshfeld's and Voronoi's, in our DFT code", "nearest_atoms_of_the_replaced_atom_Å": {"Sb": [2.64, 2.64, 2.64, 2.64]}, "by_charge": {"+1": {"nearest_atoms_Å": {"Sb": [2.83, 2.83, 2.84, 2.84]}, "guest_off_its_site_Å": 0.11, "largest_move_of_a_host_atom_Å": 0.28, "the_cell's_moment_μB": 0, "highest_filled_orbital": {"eV": -0.25, "percent_on_the_guest": 1}, "lowest_empty_orbital": {"eV": 1.21, "percent_on_the_guest": 12}}}}, "DD-RSH-CAM": {"moments_and_shares": "Hirshfeld's and Voronoi's, in our DFT code", "nearest_atoms_of_the_replaced_atom_Å": {"Sb": [2.64, 2.64, 2.64, 2.64]}, "by_charge": {"+1": {"nearest_atoms_Å": {"Sb": [2.83, 2.83, 2.84, 2.84]}, "guest_off_its_site_Å": 0.12, "largest_move_of_a_host_atom_Å": 0.29, "the_cell's_moment_μB": 0, "highest_filled_orbital": {"eV": -0.22, "percent_on_the_guest": 1}, "lowest_empty_orbital": {"eV": 1.2, "percent_on_the_guest": 11}}, "0": {"nearest_atoms_Å": {"Sb": [2.89, 2.9, 2.9, 2.95]}, "guest_off_its_site_Å": 0.49, "largest_move_of_a_host_atom_Å": 0.8, "the_cell's_moment_μB": 1, "moment_on_the_guest_μB": 0.07, "highest_filled_orbital": {"eV": 0.6, "percent_on_the_guest": 9}, "lowest_empty_orbital": {"eV": 1.12, "percent_on_the_guest": 8}}, "-1": {"nearest_atoms_Å": {"Sb": [2.95, 2.95, 2.97, 3.16], "Ga": [3.63]}, "guest_off_its_site_Å": 0.86, "largest_move_of_a_host_atom_Å": 1.36, "the_cell's_moment_μB": 0, "highest_filled_orbital": {"eV": 0.2, "percent_on_the_guest": 7}, "lowest_empty_orbital": {"eV": 1.58, "percent_on_the_guest": 2}}}}}, "structure": {"host": {"relaxed_in": "r²SCAN+rVV10", "relaxed_by": "our DFT code", "cell": {"a": 6.105}, "sites": [["Ga", "4a", 0, 0, 0], ["Sb", "4c", 0.25, 0.25, 0.25]], "starting_structure": "a calculated one from the Materials Project"}, "defect_in_r²SCAN+rVV10": {"supercell_vectors_Å": [[9.157, 0.0, -9.157], [0.0, 9.157, -9.157], [9.157, 9.157, 0.0]], "the_16_nearest_atoms_from_the_guest_by_charge_Å": {"+1": [["Sb", 1.69, 1.54, 1.7], ["Sb", 1.57, -1.75, -1.63], ["Sb", -1.72, 1.51, -1.71], ["Sb", -1.62, -1.74, 1.58], ["Ga", 3.07, 2.96, -0.04], ["Ga", -0.05, 2.96, 3.08], ["Ga", -0.02, 2.95, -3.13], ["Ga", -3.13, 2.95, -0.01], ["Ga", 3.04, -0.12, -3.1], ["Ga", -3.1, -0.12, 3.05], ["Ga", 3.08, -0.2, 3.09], ["Ga", 3.03, -3.21, 0.01], ["Ga", -3.13, -0.2, -3.12], ["Ga", 0.01, -3.21, 3.04], ["Ga", -0.07, -3.2, -3.08], ["Ga", -3.09, -3.2, -0.05]], "0": [["Sb", 1.31, -1.82, -1.84], ["Sb", -1.84, -1.81, 1.34], ["Sb", -1.86, 1.32, -1.83], ["Sb", 1.7, 1.72, 1.73], ["Ga", 2.84, -0.34, 2.87], ["Ga", 2.86, 2.88, -0.32], ["Ga", -0.35, 2.87, 2.88], ["Ga", 2.78, -3.34, -0.28], ["Ga", -0.29, 2.8, -3.33], ["Ga", 2.78, -0.29, -3.35], ["Ga", -0.3, -3.34, 2.81], ["Ga", -3.36, 2.79, -0.27], ["Ga", -3.37, -0.29, 2.81], ["Ga", -3.29, -3.28, -0.27], ["Ga", -0.29, -3.3, -3.28], ["Ga", -3.3, -0.31, -3.28]]}}}, "notes": {"on all the methods": ["Charges from +1 to −1 were calculated, in a supercell of 54 atoms whose images lie 12.9 Å apart. There, at one mean-value k-point, away from Γ, VASP relaxed 35 defect structures with PBEsol, and then, with r²SCAN+rVV10, the best at each charge that the defect held. A relaxation stops, often at its first step in the second functional, once it is predicted to gain under 4 meV more in the first or 8 meV in the second (16 after its first step), and that gain is counted. One that runs out of steps may have up to 50 meV left. The size correction (after Kumagai and Oba) uses a static permittivity of 16.3. Across a direct gap of only 0.53 eV that permittivity may be too large, and so the correction too small. Of the structures in PBEsol, 20 began from random distortions, at charges of +1, 0 and −1. Where PBEsol left other forms near the best there, the lowest few were relaxed in r²SCAN+rVV10 too. Last, three in PBEsol began from the best structure of a nearby charge. That stage found no clearly lower state that is counted. Since the first supercell's size can decide between close structures, one more of them, at a charge of 0, was relaxed in r²SCAN+rVV10 in a larger one too. No clearly lower state came of that.", "Spin–orbit coupling is left out, and could move a level in the 6p shell of Pb by half an eV or more, though hardly one in its 6s shell.", "Only the nearest neighbours are listed, so longer bonds may be left out.", "Every value leaves out spin–orbit coupling, which in r²SCAN+rVV10 narrows the host's gap by 0.22 eV (42%).", "The host was relaxed with its symmetry kept. On a coarser k-mesh that both codes took, VASP's gap with the supercell's PAW files differs from our DFT code's in HSE06 by +0.007 eV (+0.8%), and in DD-RSH-CAM by +0.060 eV (+5.9%). The conduction-band bottom is set by our DFT code's gap, so depths below it from VASP's cells would change by as much against VASP's own.", "DD-RSH-CAM's share of exact exchange comes from the electronic permittivity in r²SCAN, and wasn't made self-consistent. Fitted to the screening in the random-phase approximation on r²SCAN's bands, its inverse range is 1.16 Å⁻¹.", "The search can still miss a lower structure. In 91 settled defects of a random sample, twelve further random starting structures at each charge that they held lowered the least energy at some Fermi level by over 0.1 eV in 11, in r²SCAN's first supercell. The median of those falls was 0.4 eV (17% of the gap), and the largest 1.9 eV. Counting unstable charges too, 27 of 424 states fell by over 0.1 eV. This record's values include no such further random structures.", "To scale any error here, 0.1 eV is 11% of this crystal's gap in HSE06. The tests and other runs of ours that the methods' notes cite mostly used earlier builds of the programs."], "on r²SCAN+rVV10": ["Aligned by the mean electrostatic potential, HSE06's valence-band top lies 0.20 eV below r²SCAN+rVV10's, and its conduction-band bottom 0.18 eV above r²SCAN+rVV10's, whose gap is 0.50 eV with the supercell's settings. Unless it is said below, a deep level stays put while those edges move, so its depth changes by that edge's shift.", "With r²SCAN+rVV10, VASP also relaxed the states that are stable or nearly so in a larger supercell, of 128 atoms whose images lie 17.3 Å apart, and corrected them likewise. That changed their energies by 0.00 eV at +1, −0.07 eV at 0 and +0.11 eV at −1. In that cell they and the perfect crystal were last relaxed with four k-points in place of one, which by itself changed their energies by up to 0.06 eV. The results include those changes, while the structures are the first cell's. Any other charge takes the change of the nearest one that was repeated. Counting from the valence-band top, the first cell alone gave (+1/−1) at 0.83 eV.", "No negative state was found to be stable in the gap (though the crossing (0/−1) lies only 0.08 eV inside the conduction band).", "At a charge of +1, it has 4 Sb at 2.86 Å, where Ga had 4 Sb at 2.64 Å. At a charge of 0, with one unpaired electron, it has 4 Sb at 2.90 to 2.98 Å, where Ga had 4 Sb at 2.64 Å, and lies 0.5 Å off the site, and one Sb atom has moved 0.8 Å away from the defect's site.", "At a charge of −1 it or the atoms near it can rearrange, but the best such structure that was found misses being stable by 0.08 eV where it comes nearest: it has 4 Sb at 2.97 to 3.19 Å, where Ga had 4 Sb at 2.64 Å, and lies 0.8 Å off the site, and one Sb atom has moved 1.3 Å away from the defect's site.", "The chemical potentials rest on energies at 0 K in r²SCAN+rVV10, by our DFT code, of the elements, the host and any competing phases, each relaxed within its symmetry and searched for lower magnetic states in small cells. Those phases were picked from lists of known and predicted crystals by earlier calculations and learned potentials' estimates, so one may have been missed. Unmeasured cells that seem to be only the host with a little of the guest weren't counted.", "The potentials depend on a compound of which our lists have no measured structure. If it isn't really so stable, the defect would usually cost less."], "on HSE06": ["Our DFT code then relaxed the perfect cell and three of the defect's structures in HSE06, on the same lattice but without dispersion forces. The perfect cell's atoms hardly moved. The valence-band top is the perfect cell's highest level, moved by HSE06's step from its k-point to the true top, and the gap of 0.9 eV is HSE06's by our DFT code.", "At each structure's end our DFT code searched for a lower electronic state, with the net spin free. The atoms were held in that search, so it can miss a state that is lower only once they have moved. For the states that count it found none more than 0.03 eV lower.", "With r²SCAN+rVV10, VASP also relaxed the states that are stable or nearly so in a larger supercell, of 128 atoms whose images lie 17.3 Å apart, and corrected them likewise. That changed their energies by 0.00 eV at +1, −0.07 eV at 0 and +0.11 eV at −1. In that cell they and the perfect crystal were last relaxed with four k-points in place of one, which by itself changed their energies by up to 0.06 eV. HSE06 wasn't run in that cell, and its energies at those charges are given the same changes. Any other charge takes the change of the nearest one that was repeated.", "As the Fermi level rises through the gap, the defect's charge goes from +1 to 0. (+1/0) is shallow: no deeper state of its electron was found, and a hydrogen-like model with a calculated band mass of 0.056 free-electron masses binds it by under 0.01 eV. No negative state was found to be stable in the gap (though the crossing (+1/−1) lies only 0.04 eV inside the conduction band).", "Counting from the valence-band top, the study from r²SCAN+rVV10's energies, in the same gap, has (+1/0) at 0.81 eV.", "At a charge of +1, it has 4 Sb at 2.83 Å, where Ga had 4 Sb at 2.64 Å.", "At a charge of −1 it can rearrange, but the best such structure that was found misses being stable by 0.08 eV where it comes nearest: it has 4 Sb at 2.95 to 3.18 Å, where Ga had 4 Sb at 2.64 Å, and lies 0.8 Å off the site, and one Sb atom has moved 1.3 Å away from the defect's site.", "The defect's own relaxation in HSE06 gained 0.01 eV at +1, 0.01 eV at 0 and 0.00 eV at −1.", "A shallow level's depth isn't the hybrid's own, since the model takes the mass and permittivity that the study in r²SCAN used."], "on DD-RSH-CAM": ["Our DFT code then relaxed the perfect cell and three of the defect's structures in DD-RSH-CAM, on the same lattice but without dispersion forces. The perfect cell's atoms hardly moved. The valence-band top is the perfect cell's highest level, moved by DD-RSH-CAM's step from its k-point to the true top, and the gap of 1.0 eV is DD-RSH-CAM's by our DFT code. DD-RSH-CAM's share of exact exchange falls from 100% at short range to 7% at long range, which is the inverse of the crystal's electronic permittivity, and is half way between at 0.4 Å.", "At each structure's end our DFT code searched for a lower electronic state, with the net spin free. The atoms were held in that search, so it can miss a state that is lower only once they have moved. For the states that count it found none more than 0.03 eV lower.", "With r²SCAN+rVV10, VASP also relaxed the states that are stable or nearly so in a larger supercell, of 128 atoms whose images lie 17.3 Å apart, and corrected them likewise. That changed their energies by 0.00 eV at +1, −0.07 eV at 0 and +0.11 eV at −1. In that cell they and the perfect crystal were last relaxed with four k-points in place of one, which by itself changed their energies by up to 0.06 eV. DD-RSH-CAM wasn't run in that cell, and its energies at those charges are given the same changes. Any other charge takes the change of the nearest one that was repeated.", "As the Fermi level rises through the gap, the defect's charge goes from +1 to 0, then −1. (+1/0) lies 0.85 eV above the valence-band top and 0.16 eV below the conduction-band bottom. (0/−1) lies 0.88 eV above the valence-band top and 0.13 eV below the conduction-band bottom.", "Counting from the valence-band top, the study from r²SCAN+rVV10's energies, in HSE06's gap of 0.9 eV, has (+1/0) at 0.81 eV. That puts (+1/0) 0.07 eV below HSE06's conduction-band bottom.", "At a charge of +1, it has 4 Sb at 2.83 Å, where Ga had 4 Sb at 2.64 Å. At a charge of 0, with one unpaired electron, it has 4 Sb at 2.89 to 2.95 Å, where Ga had 4 Sb at 2.64 Å, and lies 0.5 Å off the site, and one Sb atom has moved 0.8 Å away from the defect's site. At a charge of −1, it has 4 Sb at 2.95 to 3.16 Å, where Ga had 4 Sb at 2.64 Å, and lies 0.9 Å off the site, and one Sb atom has moved 1.4 Å away from the defect's site.", "The defect's own relaxation in DD-RSH-CAM gained 0.01 eV at +1, 0.00 eV at 0 and 0.01 eV at −1.", "At a charge of 0 the defect can capture a hole from the valence-band top, which frees 0.85 eV. The atoms then move, by 8.5 amu^½ Å in mass-weighted distance, and give 0.34 eV to phonons. By the forces that set off that motion, the phonons' mean energy is 12 meV. Any error in DD-RSH-CAM's gap passes into these energies. This hybrid's light, as it's calculated here, wasn't checked against measurement. In r²SCAN+rVV10 a larger supercell with four k-points makes the relaxation energy 79% lower. If the defect's level is nearly degenerate, those four can hide a real Jahn–Teller distortion, and that cell's value may itself be too low. Neither cell's value is known to be right. This capture's own is the first cell's, so it and the distance, Huang–Rhys factor, barrier and emission that go with it can't be trusted. The zero-phonon line doesn't depend on it.", "The charge 0 is stable by only 0.02 eV, which is within this method's error, so it may not be stable at all."]}, "run_times": ["HSE06 single point, with a search for lower states, in our DFT code (54 atoms): 175 s on 8 vCPUs (AMD EPYC).", "HSE06 relaxation, with a search for lower states, in our DFT code, 4 runs (54 atoms): 77 to 850 s each on 8 vCPUs (AMD EPYC, Intel Xeon).", "HSE06 band edges of the host in our DFT code (2 atoms): 7 s on 16 vCPUs (AMD EPYC).", "DD-RSH-CAM single point, with a search for lower states, in our DFT code, 2 runs (54 atoms): 216 to 274 s each on 8 vCPUs (AMD EPYC, Intel Xeon).", "DD-RSH-CAM relaxation, with a search for lower states, in our DFT code, 5 runs (54 atoms): 134 to 1,641 s each on 8 vCPUs (AMD EPYC, Intel Xeon).", "DD-RSH-CAM band edges of the host in our DFT code (2 atoms): 6 s on 16 vCPUs (AMD EPYC).", "HSE06 single point of a reference in our DFT code, 2 runs (1 to 4 atoms): 15 to 23 s each on 8 vCPUs (AMD EPYC).", "r²SCAN+rVV10 single point, with a search for lower states, in our DFT code, 3 runs (54 atoms): 44 to 157 s each on 8 vCPUs (AMD EPYC, Intel Xeon).", "r²SCAN+rVV10 single point of a reference in our DFT code, 2 runs (1 to 4 atoms): 3 to 6 s each on 8 vCPUs (AMD EPYC).", "G₀W₀ of the host in our DFT code (2 atoms): 26 s on 16 vCPUs (Intel Xeon).", "G₀W₀ of a doped supercell in our DFT code (54 atoms): 152 s on 16 vCPUs (Intel Xeon)."]}